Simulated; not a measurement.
{"formula": "Li8PuO6", "space_group": "R-3", "property": "magnetic ground state among collinear orders", "method": {"name": "r²SCAN", "program": "dft", "known_error": "On compounds of Ce, Yb and the actinides in our tests, it told rightly whether a magnet has a net moment or is an antiferromagnet in 29 of 41, and gave moments to 30 of 43 that have no magnetic order."}, "notes": ["The moments are spins alone, and a site's is that within a sphere whose radius is about 0.4 of its atom's shortest bond.", "The values with spin–orbit coupling rest on a further run, with no atom moved and the spins started along c. All the others leave it out. A small change in an actinide's spin doesn't show that the coupling matters little.", "A partly filled 5f shell has several states in r²SCAN, and a calculation can end in one that is up to 0.1 eV per atom above the lowest, with another gap and another ranking of the magnetic orders.", "The moments on plutonium are the spins alone, without the orbital moment, which opposes the spin and is usually as large or larger. The real moments on plutonium, and their order, may be quite different, or they may vanish.", "r²SCAN puts the filled 5f levels of plutonium too high and the empty ones too low, so the real gap may be much wider than r²SCAN's, as it was by 1.5 to 2 eV in our tests of three dioxides."], "caution": "Some of these results are doubtful; see the notes after them.", "structure": {"cell": {"a": 5.563, "c": 16.038}, "sites": [["Li", "6c", 0, 0, 0.3566], ["Li", "18f", 0.0229, 0.3765, 0.8761], ["Pu", "3a", 0, 0, 0], ["O", "18f", 0.0076, 0.3577, 0.7523]], "relaxed_in": "r²SCAN", "starting_structure": "a calculated one from the Open Quantum Materials Database"}, "values": {"magnetic_order": "ferromagnetic", "kind_of_order_is_decided_in_this_method": false, "net_moment_μB_per_formula_unit": 4.0, "magnetisation_T": 0.33, "site_moments_μB": {"Pu": 3.57}, "with_spin_orbit": {"sizes_of_spin_moments_μB": {"Pu": 3.4}, "net_spin_moment_μB_per_formula_unit": 3.85}, "without_it_on_the_same_k_points": {"sizes_of_spin_moments_μB": {"Pu": 3.57}, "net_spin_moment_μB_per_formula_unit": 4.0}, "list_of_orders": [{"order": "parallel spins", "energy_meV_per_magnetic_atom": 0}, {"order": "spins opposed in 2/3 of the Pu–Pu pairs at 5.56 Å and 1/3 at 6.24 Å", "energy_meV_per_magnetic_atom": 0.4}, {"order": "spins opposed in 2/3 of the Pu–Pu pairs at 5.56 Å and 2/3 at 6.24 Å", "energy_meV_per_magnetic_atom": 0.6}, {"order": "spins opposed in none of the Pu–Pu pairs at 5.56 Å and all at 6.24 Å", "energy_meV_per_magnetic_atom": 0.6}]}, "ground_state": {"method": "r²SCAN", "program": "dft", "energy_above_hull_meV_per_atom": 16}, "notes_on_the_results": {"notes": ["By their coarse meshes of k-points, the list's energies can be several meV off.", "The lowest orders that were compared lie within 1 meV per magnetic atom of each other, so in this method the crystal would order only below about 10 K, if at all, unless other pairs of spins couple more strongly.", "The magnetic order is undecided, since the lowest states are too close to rank with confidence. One of them has opposed spins and no net moment, and the values are for another.", "This is the lowest state found from four collinear starts. The list's distances and energies, per Pu, are from rougher runs with fewer k-points, on the structure relaxed from parallel spins. With the full k-points, and relaxed only where that promised a gain, the best other state lies 0.4 meV per Pu higher. The gap depends on the order: in r²SCAN and on the same k-points, another state, with opposed spins and no net moment, has a gap that is 0.09 eV wider. In the rougher runs, an opposed order at +0.6 meV per Pu has a gap in r²SCAN that is 0.15 eV wider than parallel spins'."]}}